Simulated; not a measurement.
{"step": "Cu(hfac)2* → Cu(hfac)* + hfac*", "covered_by": "hfac*, 2 in the cell, or 1.1 a nm²", "abbreviations": {"hfac": "hexafluoroacetylacetonate, C5HO2F6"}, "face": "θ-CuAl₂(001)", "about": "Part of a network of reactions for the thermal atomic layer deposition of CuAl2 on itself. The slab was cut from the crystal at rev-vdW-DF2's lattice (a = 6.044, c = 4.870 Å), and is 7.1 Å thick, with its lowest 55% of atoms held and Al outermost. In rev-vdW-DF2 it had the lowest surface energy of 29 endings of 9 low-index faces that aren't polar, each in its smallest cell, at chemical potentials midway between those of the film's equilibria with its two neighbouring solids. In rev-vdW-DF2's tests of this slab with Cl, CO and an adatom, a finer k-mesh than the energies' moved an energy of adsorption by up to 0.07 eV (5.8%), a wider cell (where the site was the same) by 0.02 eV (1.8%), and more held layers by 0.10 eV (8.0%), where the percentages are of those energies' mean size. The film is taken to be this form of the crystal, though it may grow in another, or be amorphous.", "method": "Plane-wave PAW DFT in our DFT code. rev-vdW-DF2 made the structures and vibrations, from starts that learned potentials proposed, and r²SCAN+rVV10, optB88-vdW and RPBE are single points on those structures. optB88-vdW is close kin to rev-vdW-DF2, so their agreement shows little. RPBE has no dispersion, so it binds large fragments too weakly, to the slab and to each other. A star marks what is adsorbed. Energies are electronic, with no zero-point energy unless they say so. PET-MAD ran with D3 dispersion. The slab is Al80Cu30, with its lowest 60 atoms held, in a cell of 1.83 nm² by 25 Å, with a dipole correction. Its k-mesh is 2×2 shifted for structures and 3×3 for energies, which are extrapolated from a Gaussian smearing of 0.2 eV. Each energy had a search for lower electronic states. rev-vdW-DF2's also tested for a magnet, and the other methods have spin only where it found one. In a bond or a structure the slab's atoms are marked (s) and the layer's (l), and z is from the slab's highest atom under the layer alone. Atoms count as bonded within 1.22 times the sum of their covalent radii plus 0.1 Å, and hollows of different stacking aren't told apart. Wavenumbers are with the slab held still, so by the reduced mass the stretch of a bond to one of its atoms is too low, by up to about half where that atom is much the lighter. The layer is held still too, so the stretch of a heavy atom's bond to one of its light atoms can be several times too low. The layer's copies are spectators, and whatever the equation names is added to them. Every structure has that same count, which stay whole on the slab but are arranged anew, and its energy is taken against the layer alone, as its own search arranged it, which needn't be the lowest way. What is added can squeeze the spectators into the rest of a small cell, which can cost more than on a wide face at this coverage. Only a metal atom that is added, bare or in a complex, may bond to spectators, and not if one of its ligands is their like. Any other bond to one counts as another species, and so as another step. Whether such a layer would form, or last at a process's temperature, isn't tested here. Each reactant and product is at its lowest found, in a cell of its own with the whole layer. But Cu(hfac)2* was sought by landing the free molecule, so a lower form may lie behind a barrier. A path may pass through such a form, and the values still count from the given one.", "the_layer_alone_in_rev-vdW-DF2": {"copies_by_their_bonds": {"C to 1 Al; O to 1 Al; O to 2 Al": 2}}, "search": "The learned potential PET-MAD began 32 scans, tried tops in 64 further arrangements of the spectators, and refined the lowest. DFT tried 4 of its lowest paths, and a lower one may exist. Moves between sites, of the spectators too, are taken to be faster than the step.", "known_errors": ["Against 15 barriers of small molecules on Ru, Rh, Ir and NiAl, derived from measurements (three are those of functionals that match molecular beams, one of them RPBE), the mean absolute error was 0.41 eV (46% of the mean size) in rev-vdW-DF2, 0.50 (55%) in r²SCAN+rVV10, 0.35 (39%) in optB88-vdW and 0.16 (18%) in RPBE. On average rev-vdW-DF2 put the 7 from the gas 0.56 eV (77%) too low, the 5 splittings on the surface 0.29 eV (31%) too low and the 3 recombinations 0.28 eV (22%) too high. In rev-vdW-DF2, 29 differences between them of over 0.2 eV (0.87 on average) were 58% off, and 86% had the right sign. So rev-vdW-DF2 missed our pass mark (0.2 eV and 25%, with differences under 50% off and 85% right in sign). RPBE met it. Trends between faces are barely tested. No measured case had a halogen, a precursor or a large ligand, or was on Mo or a silicide.", "In all 26 whole reactions that were checked against tabulated enthalpies (of metal halides, carbonyls and RuO₄), all four methods put the way from the gaseous precursor to the film too far uphill, by a mean 1.6 to 1.9 eV a molecule (47% to 57% of the mean size). Their spread doesn't show this error, and how it's shared among the steps is unknown.", "That check is of clean faces. Among spectators only two values were checked, water's binding among O on Ru and CO's barrier to burning among O on Rh (with 0.44 of a layer, against the measured 0.5), and the mean absolute error was 0.18 eV (20% of the mean size) in rev-vdW-DF2, 0.33 (37%) in r²SCAN+rVV10, 0.18 (21%) in optB88-vdW and 0.27 (30%) in RPBE. These are too few for a pass.", "A lower arrangement may exist. A fragment that is no step's reactant has seldom had such a start.", "Of 161 random states and tops on covered faces, a search twice as long from another seed found one lower by over 0.1 eV for 29 (18%), by 1.12 eV at most, and only a higher one for 25. It found one for 1 of the 2 that had none.", "In 14 random cases with no spin in the narrower cells, VASP's r²SCAN+rVV10 gave the saddles' heights over their two ends within 0.008 eV of this program's on average (1.0% of their mean size), and 0.04 eV at worst."], "outcome": "On the lowest proposed path DFT couldn't converge this step's saddle, so the barrier is only an estimate, which may be too high or too low. The top is no stationary point: DFT relaxed it with its reacting coordinates held where PET-MAD's path was highest, and with springs on any other bond within the adsorbate that was about to part. ", "top_above_the_reactants_eV": {"clean": {"r²SCAN+rVV10": 0.54, "optB88-vdW": 0.29, "RPBE": 0.29}}, "top_above_the_free_molecule_eV": {"clean": {"r²SCAN+rVV10": -5.96, "optB88-vdW": -6.31, "RPBE": -2.99}}, "entrance": "PET-MAD pressed the molecule through the layer onto the slab and lifted it off in several ways, and DFT relaxed only the highest point of the lowest one or two, with the height of its centre held and springs that keep its bonds from stretching far, which can raise it. A point whose layer then moved by over 0.8 Å is passed over, so the easiest way in may be lower. It lay 4.6 Å from the slab, and at -0.27 eV against the free molecule in rev-vdW-DF2. So no clear barrier over the gas was seen, but the potential may hide one further in. The layer moved by up to 0.6 Å in that relaxation, so a point further in may lie higher.", "in_rev-vdW-DF2": {"apart": {"Cu(hfac)2*": "Cu to 4 Al and 1 Cu; O to 1 Al (×3); C to 1 Al (×2); F to 1 Al; O to 2 Al"}, "at_the_top": {"bonds_to_the_slab_Å": {"Cu1–Cu(s)": [2.38], "Cu1–Al(s)": [2.53, 2.61, 2.61, 2.82], "O2–Al(s)": [1.86], "C6–Al(s)": [2.1], "O7–Al(s)": [1.77], "F10–Al(s)": [2.13], "O16–Al(s)": [1.82], "C20–Al(s)": [2.12], "O21–Al(s)": [1.87, 1.88]}, "own_bonds_Å": {"Cu1–O2": 2.09, "O2–C3": 1.36, "C3–C4": 1.34, "C4–C6": 1.48, "C6–O7": 1.43, "C6–C8": 1.51, "C8–F9": 1.34, "C8–F10": 1.43, "C8–F11": 1.34, "C3–C12": 1.51, "C12–F13": 1.35, "C12–F14": 1.38, "C12–F15": 1.36, "O16–C17": 1.35, "C17–C18": 1.34, "C18–C20": 1.48, "C20–O21": 1.5, "C20–C22": 1.53, "C22–F23": 1.39, "C22–F24": 1.35, "C22–F25": 1.33, "C17–C26": 1.51, "C26–F27": 1.38, "C26–F28": 1.35, "C26–F29": 1.35}, "bader_charge_e": "not given, as its basins were doubtful", "work_function_eV": {"the_layer_alone": 4.77, "with_it": 5.14}, "wavenumbers_cm-1": "13 33 49 49 58 62 65 68 72 82 86 90 95 106 115 133 145 150 159 166 180 190 198 232 240 242 269 298 301 307 324 331 352 359 365 372 445 458 473 486 487 494 503 508 537 543 576 589 591 615 630 659 659 671 688 722 730 760 782 808 841 844 871 894 915 979 994 998 1019 1043 1065 1106 1115 1115 1137 1140 1144 1198 1201 1258 1263 1326 1332 1645 1660 3104 3108", "to_the_nearest_spectators_Å": ["F23–O(l) 2.49", "F9–F(l) 2.61"]}}, "doubts": ["Some of these results are doubtful; see the notes after them."], "notes_on_the_results": {"doubts": ["Cu(hfac)2*, with the layer, moves an atom of the slab by about 0.87 Å, so it doesn't simply lie on the face as that was cut.", "On PET-MAD 41 of 112 starts of Cu(hfac)2* on the clean face broke up, so it may split as it lands. Its state is only the lowest that stayed whole."]}, "run_times": ["a search for a fragment's layers with the learned potential PET-MAD (208 atoms): 3,384 s on 16 vCPUs (AMD EPYC).", "anneals by molecular dynamics, and relaxations with a learned potential, and not DFT (138 atoms): 66 s on one shared H100.", "relaxations with a learned potential, and not DFT (138 atoms): 2 s on one shared H100.", "rev-vdW-DF2 relaxation of a slab in our DFT code, 5 runs (138 atoms): 101 to 178 s each on 16 vCPUs (AMD EPYC).", "rev-vdW-DF2 single point on a slab in our DFT code, with a search for lower electronic states, 3 runs (138 to 167 atoms): 42 to 329 s each on 16 vCPUs (AMD EPYC).", "a search for a fragment's poses with the learned potential PET-MAD (139 atoms): 3,090 s on 16 vCPUs (AMD EPYC).", "a search for a step's saddles with the learned potential PET-MAD, 2 runs (139 to 167 atoms): 1,930 to 2,222 s each on 16 vCPUs (AMD EPYC).", "a search for a fragment's poses among spectators with the learned potential PET-MAD (167 atoms): 2,356 s on 16 vCPUs (AMD EPYC).", "rev-vdW-DF2 search for a saddle and its ends in our DFT code, with the learned potential PET-MAD choosing the steps (167 atoms): 4,484 s on 16 vCPUs (Intel Xeon).", "r²SCAN+rVV10 single point on a slab in our DFT code, with a search for lower electronic states, 2 runs (138 to 167 atoms): 188 to 575 s each on 16 vCPUs (AMD EPYC, Intel Xeon).", "optB88-vdW single point on a slab in our DFT code, with a search for lower electronic states, 2 runs (138 to 167 atoms): 84 to 179 s each on 16 vCPUs (AMD EPYC).", "RPBE single point on a slab in our DFT code, with a search for lower electronic states, 2 runs (138 to 167 atoms): 67 to 73 s each on 16 vCPUs (AMD EPYC).", "rev-vdW-DF2 force constants of an adsorbate by finite differences in our DFT code, 5 runs (167 atoms): 1,154 to 2,344 s each on 16 vCPUs (AMD EPYC, Intel Xeon)."]}